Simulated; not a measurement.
{"material": "amorphous SiO₂/largely crystalline HfO₂ with an oxide layer of 50% Nb and 50% Tl", "family": "dipole layers between amorphous silica and largely crystalline hafnia", "design": {"dopant": "Nb", "codopant": "Tl", "share": 50}, "added_cations_1e14_per_cm2": {"Nb": 3.63, "Tl": 3.63}, "method": "Learned potentials made this structure. NEP89 quenched the two films, and PET-MAD relaxed them, and then, with every mass set to 25 u, melted the middle of the stack at 5000 K, held it at 3200 K for 4.5 ps, cooled it to 1400 K in 9 ps and then to 100 K, and relaxed it. r²SCAN at 500 eV (PAW, Γ point, dipole correction) then relaxed it for up to 12 steps, towards 0.12 eV/Å. Atoms tagged 0 stayed where the potentials put them, and those tagged 2 moved as one body. The undoped stacks' and crystalline oxides' values were calculated beforehand in the DFT code, with the same PAW files. A threshold shift is the vacuum step of a blank, which is the same stack with a layer of HfO₂, less this stack's.", "check_against_measurements": "This method missed its check: for six elements, differences between mean shifts were 0.32 V off, where 0.25 was allowed and predicting no change gives 0.44. That supports a large change's direction, and not its size. The other quantities are unchecked. No measured shift was compared for Nb. No measured shift was compared for Tl.", "limits": "There is no silicon channel, gate metal or fixed charge, and the layer was put at the interface by hand. The potentials have no explicit long-range electrostatics. PET-MAD's energies favour large dipoles more than r²SCAN's do, so it probably exaggerates differences between layers. The slab's free faces can set its gap. The melt's height is fixed by an assumed volume for each oxide, which the added thickness mostly repeats.", "note": "This is one small glass. Its step scatters from glass to glass by 0.6 to 1.2 V, depending on the layer, so only the mean of many is a prediction. A state's shares are as the DFT code divides it among the atoms, and another division would give other shares.", "zero_of_the_shifts": "The blank only adds HfO₂ to HfO₂, which should shift nothing, yet its vacuum step lies 0.26 ± 0.05 V from that of the stack with no layer, for an unknown cause. So the zero of these shifts is unsure by about that much, and those from the blank were mostly more negative than the measured ones.", "threshold_shift_of_all_cells_V": {"mean": -0.577, "standard_error": 0.077, "cells": 125, "mean_from_the_stack_with_no_layer": -0.313}, "r2SCAN": {"vacuum_step_hafnia_less_silica_eV": 0.552, "slab_gap_eV": 2.58, "highest_filled_state_shares": {"O": 0.59, "Si": 0.02, "Hf": 0.01, "Tl": 0.35, "Nb": 0.03}, "lowest_empty_state_shares": {"O": 0.33, "Si": 0.03, "Hf": 0.0, "Tl": 0.01, "Nb": 0.64}, "threshold_shift_V": -2.555, "largest_force_left_eV_per_angstrom": 0.061, "dopants": {"Nb": {"effective_coordination_number": 4.44, "oxygen_bond_angstrom": 1.894, "share_of_its_oxygens_on_Si": 0.53, "share_of_its_oxygens_on_Hf": 0.29}, "Tl": {"effective_coordination_number": 4.7, "oxygen_bond_angstrom": 2.714, "share_of_its_oxygens_on_Si": 0.65, "share_of_its_oxygens_on_Hf": 0.35}}, "Si_O_Si_bridges": 42, "oxygens_on_one_Si": 12, "O_O_bonds": 0}, "structure_from_the_learned_potentials": {"cell_angstrom": [10.5, 10.5, 30.0], "elements": "O O Si O Si Si Si O O O O Si O O O O O O O Si O Si O Si O Si Si O O Si O Si O O O O O Si O O Si O Si Si O O Si O O O O Si Si O O O Si O Si O O O O O O O O Si O Si Si O Hf O O Hf O Hf O O Hf O Hf O O O O O Hf Hf O O Hf O O O O Hf O O Hf O O O O O O O Hf Hf O O O O Hf O Hf O Hf Hf O O Hf Hf Hf O O Hf O O Hf O Hf O O O O Hf O Hf O O O O Tl O O O Tl O Nb Nb Nb O Tl Nb Tl O O O O O O O", "tags": "01110001101101101001010101101101101111000100010111111011000110001001110122111111122221211221121121211211112212212122222112221121222221112211212111111111111111111111", "positions_angstrom": [[1.367, 3.552, 9.147], [1.784, 4.175, 11.669], [6.778, 5.064, 9.665], [5.311, 6.948, 12.843], [2.68, 0.043, 7.352], [1.785, 3.06, 7.651], [7.221, 2.867, 6.036], [2.874, 7.607, 13.108], [9.01, 8.875, 10.95], [1.906, 1.447, 7.584], [7.703, 0.441, 11.701], [4.036, 6.757, 13.818], [5.672, 4.278, 8.739], [0.812, 8.585, 14.287], [6.45, 8.696, 11.312], [3.459, 10.0, 8.698], [3.261, 0.391, 12.562], [0.466, 3.497, 6.726], [2.461, 7.602, 8.678], [1.74, 0.91, 12.192], [6.526, 1.433, 5.635], [1.291, 7.552, 13.176], [8.234, 2.994, 7.388], [7.618, 9.626, 10.738], [9.153, 5.465, 6.658], [5.427, 7.456, 11.329], [9.159, 1.136, 15.871], [6.089, 9.77, 6.869], [5.787, 1.101, 13.202], [7.408, 1.271, 13.117], [8.081, 5.749, 8.976], [0.1, 9.077, 10.999], [1.853, 1.696, 10.747], [5.876, 3.805, 6.249], [1.294, 2.047, 13.218], [0.715, 7.758, 11.671], [5.957, 6.183, 10.481], [1.062, 3.13, 10.655], [10.291, 7.312, 7.971], [7.688, 7.738, 7.446], [4.943, 3.433, 7.559], [9.747, 2.637, 16.225], [8.811, 6.591, 7.779], [9.366, 3.856, 6.506], [3.839, 0.305, 6.204], [4.006, 8.101, 10.777], [5.399, 0.698, 6.601], [9.956, 3.044, 10.918], [9.116, 5.006, 12.437], [0.766, 6.029, 13.537], [3.514, 5.229, 13.829], [9.671, 5.746, 13.746], [8.649, 3.672, 11.658], [5.242, 8.067, 8.659], [7.427, 3.946, 10.629], [7.963, 2.741, 12.767], [3.756, 8.474, 9.23], [8.5, 3.417, 5.116], [6.584, 8.789, 8.036], [1.371, 3.766, 15.087], [9.597, 4.946, 15.19], [1.533, 9.385, 7.055], [3.312, 3.668, 7.349], [7.314, 9.8, 9.085], [8.059, 1.045, 14.59], [0.505, 9.265, 9.448], [5.182, 1.82, 7.791], [0.121, 4.005, 16.13], [4.021, 0.531, 15.182], [4.22, 1.106, 13.747], [1.046, 8.33, 8.234], [0.614, 10.292, 11.924], [8.349, 9.608, 23.349], [4.851, 0.543, 24.877], [2.004, 7.825, 16.634], [1.496, 10.446, 19.414], [1.317, 9.319, 21.222], [4.857, 5.346, 19.476], [8.317, 9.351, 21.174], [4.929, 9.32, 21.232], [10.066, 2.814, 20.84], [10.097, 5.476, 23.068], [1.345, 4.356, 23.353], [3.099, 0.22, 23.065], [3.098, 5.467, 23.059], [10.074, 9.605, 19.298], [10.099, 0.225, 23.057], [4.758, 5.652, 17.438], [1.228, 5.3, 19.346], [6.599, 6.943, 24.45], [1.347, 0.542, 24.878], [4.683, 8.802, 17.596], [4.856, 10.492, 19.586], [1.344, 2.984, 24.828], [8.507, 1.582, 20.462], [8.258, 4.058, 21.227], [4.844, 2.985, 24.832], [8.343, 5.402, 19.535], [3.097, 2.941, 22.871], [6.9, 7.287, 16.247], [6.551, 2.649, 20.668], [8.346, 5.795, 24.884], [3.093, 9.263, 19.43], [1.351, 4.081, 21.192], [3.076, 4.087, 19.268], [1.16, 1.599, 20.538], [10.098, 8.198, 22.871], [6.598, 8.197, 22.867], [6.631, 7.922, 20.769], [10.099, 6.946, 24.456], [4.848, 5.794, 24.873], [9.647, 8.233, 16.747], [10.099, 2.949, 22.87], [6.529, 4.002, 19.187], [3.099, 6.94, 24.446], [3.098, 8.193, 22.862], [10.1, 1.692, 24.451], [6.6, 0.224, 23.06], [6.599, 1.69, 24.455], [3.099, 2.696, 20.693], [6.414, 1.252, 19.103], [8.35, 0.542, 24.877], [1.348, 9.607, 23.349], [3.099, 1.69, 24.456], [10.061, 8.028, 20.714], [4.765, 6.785, 20.94], [8.348, 8.237, 24.823], [3.02, 7.83, 20.799], [4.848, 8.235, 24.821], [8.35, 2.984, 24.825], [4.848, 4.352, 23.352], [6.599, 5.472, 23.061], [8.349, 4.359, 23.355], [10.046, 6.618, 19.176], [4.826, 1.51, 21.021], [6.618, 6.503, 19.308], [1.35, 8.236, 24.822], [4.85, 9.606, 23.349], [4.856, 4.026, 21.175], [8.176, 0.033, 19.187], [1.35, 5.794, 24.879], [3.219, 1.246, 19.139], [6.593, 2.945, 22.874], [8.778, 6.985, 14.214], [6.41, 3.847, 16.648], [3.008, 6.633, 18.968], [3.84, 2.702, 13.565], [10.341, 0.199, 15.338], [6.124, 9.609, 15.68], [8.492, 0.593, 17.243], [0.682, 9.141, 16.159], [2.304, 3.797, 13.494], [8.535, 6.752, 16.212], [6.634, 9.257, 19.228], [3.123, 2.238, 16.825], [3.812, 7.315, 17.142], [4.808, 1.645, 10.58], [1.392, 10.378, 17.392], [10.016, 4.047, 19.346], [8.365, 5.333, 17.427], [0.844, 4.751, 17.328], [1.315, 6.767, 20.895], [8.389, 6.82, 21.053], [4.34, 7.314, 15.268]]}, "structure_after_r2SCAN": {"cell_angstrom": [10.5, 10.5, 30.0], "elements": "O O Si O Si Si Si O O O O Si O O O O O O O Si O Si O Si O Si Si O O Si O Si O O O O O Si O O Si O Si Si O O Si O O O O Si Si O O O Si O Si O O O O O O O O Si O Si Si O Hf O O Hf O Hf O O Hf O Hf O O O O O Hf Hf O O Hf O O O O Hf O O Hf O O O O O O O Hf Hf O O O O Hf O Hf O Hf Hf O O Hf Hf Hf O O Hf O O Hf O Hf O O O O Hf O Hf O O O O Tl O O O Tl O Nb Nb Nb O Tl Nb Tl O O O O O O O", "tags": "01110001101101101001010101101101101111000100010111111011000110001001110122111111122221211221121121211211112212212122222112221121222221112211212111111111111111111111", "positions_angstrom": [[1.367, 3.552, 9.147], [1.681, 3.966, 11.709], [6.778, 5.05, 9.671], [5.148, 6.853, 12.866], [2.68, 0.043, 7.352], [1.785, 3.06, 7.651], [7.221, 2.867, 6.036], [2.667, 7.328, 13.054], [8.938, 8.681, 10.824], [1.906, 1.447, 7.584], [7.712, 0.255, 11.744], [3.848, 6.531, 13.794], [5.672, 4.278, 8.739], [0.557, 8.349, 14.193], [6.404, 8.586, 11.309], [3.459, 10.0, 8.698], [3.143, 0.241, 12.364], [0.466, 3.497, 6.726], [2.461, 7.602, 8.678], [1.598, 0.731, 12.097], [6.526, 1.433, 5.635], [1.082, 7.297, 13.13], [8.234, 2.994, 7.388], [7.575, 9.506, 10.728], [9.153, 5.465, 6.658], [5.351, 7.378, 11.367], [8.792, 0.77, 15.935], [6.089, 9.77, 6.869], [5.624, 0.894, 13.034], [7.251, 1.08, 13.103], [8.081, 5.749, 8.976], [0.019, 8.901, 10.957], [1.637, 1.542, 10.662], [5.876, 3.805, 6.249], [1.176, 1.82, 13.188], [0.582, 7.538, 11.59], [5.926, 6.118, 10.515], [0.948, 3.021, 10.614], [10.291, 7.312, 7.971], [7.688, 7.738, 7.446], [4.943, 3.433, 7.559], [9.591, 2.188, 16.19], [8.811, 6.591, 7.779], [9.366, 3.856, 6.506], [3.839, 0.305, 6.204], [3.967, 8.051, 10.768], [5.399, 0.698, 6.601], [9.836, 2.94, 10.844], [8.941, 4.832, 12.422], [0.523, 5.805, 13.561], [3.408, 4.97, 13.715], [9.438, 5.479, 13.804], [8.525, 3.503, 11.633], [5.242, 8.067, 8.659], [7.353, 3.847, 10.572], [7.811, 2.545, 12.705], [3.756, 8.474, 9.23], [8.5, 3.417, 5.116], [6.584, 8.789, 8.036], [1.187, 3.53, 15.112], [9.326, 4.517, 15.134], [1.533, 9.385, 7.055], [3.312, 3.668, 7.349], [7.314, 9.8, 9.085], [7.723, 0.869, 14.63], [0.505, 9.265, 9.448], [5.182, 1.82, 7.791], [-0.155, 3.614, 16.089], [3.843, 0.085, 14.99], [4.075, 0.812, 13.637], [1.046, 8.33, 8.234], [0.481, 10.097, 11.923], [7.74, 9.02, 23.353], [4.242, -0.045, 24.88], [1.545, 7.251, 16.477], [0.899, 9.901, 19.451], [0.706, 8.76, 21.219], [4.267, 4.8, 19.468], [7.73, 8.792, 21.167], [4.337, 8.738, 21.225], [9.476, 2.287, 20.84], [9.488, 4.888, 23.071], [0.736, 3.769, 23.357], [2.49, -0.368, 23.068], [2.489, 4.879, 23.062], [9.491, 9.079, 19.29], [9.49, -0.363, 23.06], [4.205, 5.144, 17.399], [0.663, 4.77, 19.377], [5.99, 6.355, 24.453], [0.738, -0.046, 24.881], [4.1, 8.341, 17.652], [4.273, 9.932, 19.597], [0.736, 2.396, 24.831], [7.914, 1.033, 20.497], [7.666, 3.502, 21.208], [4.235, 2.397, 24.835], [7.755, 4.847, 19.524], [2.488, 2.353, 22.875], [6.556, 6.872, 16.311], [5.956, 2.096, 20.668], [7.737, 5.208, 24.887], [2.495, 8.735, 19.466], [0.754, 3.524, 21.196], [2.481, 3.555, 19.272], [0.554, 1.059, 20.529], [9.489, 7.611, 22.874], [5.989, 7.609, 22.87], [6.047, 7.362, 20.768], [9.49, 6.358, 24.459], [4.239, 5.206, 24.876], [9.265, 7.755, 16.803], [9.49, 2.361, 22.873], [5.94, 3.453, 19.172], [2.49, 6.352, 24.45], [2.489, 7.605, 22.866], [9.491, 1.104, 24.455], [5.991, -0.364, 23.063], [5.99, 1.102, 24.458], [2.513, 2.148, 20.694], [5.828, 0.708, 19.093], [7.741, -0.046, 24.881], [0.739, 9.019, 23.352], [2.49, 1.102, 24.459], [9.457, 7.481, 20.712], [4.175, 6.209, 20.942], [7.739, 7.649, 24.826], [2.444, 7.28, 20.805], [4.239, 7.647, 24.824], [7.741, 2.396, 24.828], [4.239, 3.764, 23.356], [5.99, 4.884, 23.065], [7.74, 3.771, 23.358], [9.434, 6.101, 19.153], [4.242, 0.946, 21.029], [6.032, 5.959, 19.298], [0.742, 7.648, 24.825], [4.241, 9.018, 23.352], [4.259, 3.46, 21.154], [7.614, -0.478, 19.213], [0.742, 5.207, 24.882], [2.633, 0.707, 19.151], [5.984, 2.357, 22.877], [8.486, 6.642, 14.324], [5.838, 3.308, 16.654], [2.465, 6.133, 18.952], [3.696, 2.427, 13.615], [9.83, -0.302, 15.365], [5.783, 9.252, 15.947], [8.075, 0.309, 17.308], [0.243, 8.651, 16.111], [2.166, 3.542, 13.545], [8.152, 6.254, 16.301], [6.086, 8.723, 19.235], [2.518, 1.458, 16.761], [3.302, 6.823, 17.129], [4.614, 2.084, 10.759], [0.946, 9.818, 17.385], [9.456, 3.517, 19.326], [7.829, 4.758, 17.381], [0.388, 4.385, 17.347], [0.726, 6.22, 20.881], [7.799, 6.253, 21.049], [4.038, 6.976, 15.294]]}, "run_times": ["melt and quench of 2 cells with the learned potential PET-MAD, 64 runs (164 atoms): 2,164 to 11,485 s each on 4 vCPUs (AMD EPYC, Intel Xeon).", "r²SCAN relaxation, 126 runs (164 atoms): 118 to 1,470 s each on 16 vCPUs (AMD EPYC, Intel Xeon).", "HSE06 single point, 4 runs (164 atoms): 446 to 1,003 s each on 16 vCPUs (AMD EPYC, Intel Xeon)."]}